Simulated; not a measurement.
{"formula": "K4Np3MoO12", "space_group": "Im-3m", "property": "effective masses", "method": {"name": "r²SCAN without spin–orbit coupling or phonons, as the bare bands' conductivity masses, averaged over each edge's carriers at 300 K", "program": "The DFT code and BoltzTraP2 26.3.1"}, "notes": ["The distance to the next band is the least at one k-point, among the states within 0.1 eV of the edge.", "The masses are averaged over magnetic domains.", "A density-of-states mass is that of one band with both spins which would hold as many carriers.", "The moments are held in their order, which a real crystal may have lost at 300 K. Another order, even of nearly the same energy, can halve or double a heavy mass.", "The calculated cell is nearly 4 copies of a smaller one. That folds the bands, so the next band can be the same one, brought from another wavevector.", "In reality an actinide's 5f bands are much changed by spin–orbit coupling and by correlation, which are left out, so the figures for any edge that is made of them are only a rough guide.", "The remaining notes are on the crystal's structure and ground state.", "A partly filled 5f shell has several states in r²SCAN, and a calculation can end in one that is up to 0.1 eV per atom above the lowest, with another gap and another ranking of the magnetic orders.", "The ground state's moments on neptunium are the spins alone, without the orbital moments that spin–orbit coupling brings. The real moments on neptunium, and their order, may be quite different, or they may vanish.", "r²SCAN puts the filled 5f levels of neptunium too high and the empty ones too low, so the real gap may be much wider than r²SCAN's, as it was by 1.5 to 2 eV in our tests of three dioxides.", "With spin–orbit coupling a gap in r²SCAN is usually too narrow, so it needn't be nearer the real one than the gap without.", "r²SCAN can choose the wrong magnetic order, or give one to a crystal that really has none."], "caution": "Some of these results are doubtful; see the notes after them.", "structure": {"cell": {"a": 8.436}, "sites": [["K", "8c", 0.25, 0.25, 0.25], ["Np", "6b", 0, 0.5, 0.5], ["Mo", "2a", 0, 0, 0], ["O", "12d", 0.25, 0, 0.5], ["O", "12e", 0.2305, 0, 0]], "relaxed_in": "r²SCAN", "starting_structure": "a calculated one from the Alexandria database"}, "values": {"electron_mass_mₑ": 2.3, "electron_density_of_states_mass_mₑ": 1.4, "effective_density_of_conduction_states_at_300_K_per_cm3": 4.1e+19, "distance_to_the_next_conduction_band_of_its_spin_eV": 0.08, "distance_to_the_conduction_bottom_of_the_other_spin_eV": 0.07, "hole_mass_mₑ": 10, "hole_density_of_states_mass_mₑ": 7.3, "effective_density_of_valence_states_at_300_K_per_cm3": 4.9e+20, "distance_to_the_next_valence_band_of_its_spin_eV": 0.02, "distance_to_the_valence_top_of_the_other_spin_eV": 0.09}, "ground_state": {"method": "r²SCAN", "program": "dft", "energy_above_hull_meV_per_atom": 80, "magnetic_order": "ferrimagnetic", "kind_of_order_is_decided_in_this_method": false}, "notes_on_the_results": {"notes": ["The gap of these bands, 0.82 eV, is well under HSE06's, 2.36, so their edges may be other states than the real ones, or have other shapes.", "The remaining notes are on the crystal's structure and ground state.", "The magnetic order is undecided, since most of the net moment is that of Np spins, alone or in chains or layers, on which the other spins' couplings largely cancel, and no order was obtained that differs only in that these alternate.", "A distortion to a lower symmetry strains the crystal by up to 0.3% and shifts atoms by up to 0.08 Å, which is averaged out in the structure that is given."], "on_the_method": {"known_error": "We have no test on magnets or on bands as narrow as its holes', whose masses depend strongly on the functional, and whose real carriers often hop as small polarons."}}, "run_times": {"this_property": ["r²SCAN single point with band energies, 5 runs (20 atoms, 5×5×5 k-mesh, spin-polarised): from 2.4 min (bands at 112 k-points) to 4.1 min (bands at 320 k-points) on 16 vCPUs (Intel Xeon), summing to 17 min.", "BoltzTraP2, band interpolation and Boltzmann transport (20 atoms, 12 bands, 519 irreducible k-points): 11 s on 4 vCPUs (AMD EPYC).", "Together these used 4.5 vCPU-hours."]}}